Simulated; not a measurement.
{"material": "SrTiO₃/La₀.₅Bi₀.₅InO₃ on LaAl₀.₅Y₀.₅O₃(001)", "family": "junctions of perovskite oxides", "design": {"substrate": "LaAl0.5Y0.5O3", "face": "001", "first": "SrTiO3", "second": "La0.5Bi0.5InO3"}, "junction": "SrTiO₃/La₀.₅Bi₀.₅InO₃ on LaAl₀.₅Y₀.₅O₃(001)", "structure": "perovskite", "substrate": "LaAl₀.₅Y₀.₅O₃", "face": "(001)", "method": {"program": "dft", "version": "0.2.0 for most permittivities and relaxations of superlattices", "settings": "PAW at 520 eV. Each layer is relaxed in r²SCAN as a strained bulk crystal. Its band edges are those of a dielectric-dependent hybrid, which is PBE0 with its share of exact exchange set once to the inverse of the layer's electronic permittivity in r²SCAN. r²SCAN adds the shifts from a finer k-mesh and from spin–orbit coupling. The potentials at the atoms of an r²SCAN superlattice line up the two layers, whose middles are held while the interfaces relax, and the barriers are the mean of its two interfaces'."}, "check_against_measurements": {"summary": "The barrier for holes was compared with five measured junctions (Schafranek et al., 2011; Treske et al., 2015; Baniecki et al., 2017; Kim et al., 2019; Hoffmann et al., 2026), which are too few for a verdict. Two of the five are photoemission values that their authors think 0.3 and 0.4 eV too small, and two more junctions were left out since laboratories disagree. Its mean error was 0.58 eV in a value, more than the measured values' mean size of 0.34 eV, and 0.43 eV in a change between two junctions, which beats predicting no change (0.73 eV) only through one of the five. Two barriers calculated as 1.1 eV were measured as 0.16 and 0.30 eV, and one calculated as −0.54 eV as 0.15 eV. HSE06, which hadn't been chosen beforehand, did better on the same five, with 0.37 eV in a value and 0.16 eV in a change. The barrier for electrons did worse than predicting no change, with a mean error of 1.2 eV on six junctions, whose values were derived from valence offsets and gaps, or from tunnelling fits that their authors call underestimates (Kim et al., 2017 and 2019; Cho et al., 2021). Alloys and the gaps are unchecked.", "properties": {"barrier for holes": {"bar": "missed, with too few cases, an error in a change of 0.43 eV, against a bar of 0.35 and 0.73 for predicting no change, and an error in a value of 0.58 eV, against a bar of 0.17", "least_change_taken_as_resolved": "0.75 eV"}}, "failed": {"barrier for electrons": "an error in a change of 0.83 eV, against a bar of 0.13 and 0.27 for predicting no change"}}, "warnings": "An alloy is one small ordered cell, the interfaces are undoped, and the atoms don't vibrate. Whether a layer could be grown, or would relax its strain, separate or take another structure, is untested. Each bulk layer keeps a centre of inversion, so a ferroelectric is calculated unpolarised. The superlattice's free planes can polarise. In five junctions with a titanate, barring their moves in the plane changed the r²SCAN line-up by up to 0.05 eV. Relaxed in the DFT code's r²SCAN, eleven alloys' lattice constants lay from 0.1% below to 0.8% above the interpolated ones, so an alloy's strains can be out by that much. Two B cations in equal amounts are in rock-salt order, whose gap may be far from a random alloy's. The layers share an AO plane at one interface and a BO₂ plane at the other, and the barriers are the mean of the two. Those planes leave no charge even where the cations' valences differ, so any electron gas is left out.", "definitions": "The barrier for electrons is the second layer's conduction edge less the first's, and that for holes is the first's valence edge less the second's. Of the four methods, the last is the result, and the only one that the check against measurements speaks of. The substrate only sets the lattice in the plane. Strain is positive under tension, against a lattice that in an alloy is interpolated linearly between calculated ones.", "barriers_from_the_first_layer_into_the_second_eV": {"r²SCAN": {"electrons": 1.818, "holes": -0.371}, "HSE06": {"electrons": 1.599, "holes": -0.54}, "dielectric-dependent hybrid": {"electrons": 1.697, "holes": -0.386}, "that hybrid with spin–orbit coupling": {"electrons": 1.068, "holes": -0.382}}, "calculated_alignment": "staggered (type II)", "layers": [{"material": "SrTiO₃", "is_an_ordered_model_of_an_alloy": false, "strains_along_the_cell_vectors_in_the_plane_percent": [2.86, 2.86], "principal_strains_in_the_plane_percent": [2.86, 2.86], "strain_along_the_growth_percent": -1.71, "mean_bonds_A": {"Ti–O": 1.983}, "mean_B_O_B_angles_degrees": {"in the plane": 174.2, "across the plane": 170.9}, "electronic_permittivity_r2scan": 5.71, "share_of_exact_exchange": 0.175, "orbitals_of_the_edges_r2scan": {"valence": {"O 2p": 0.998}, "conduction": {"O 2p": 0.008, "Ti 3d": 0.991}}, "gap_eV": {"r²SCAN": 2.194, "HSE06": 3.278, "dielectric-dependent hybrid": 3.336, "that hybrid with spin–orbit coupling": 3.333}, "structure_before_relaxing_A": {"symbols": ["O", "O", "O", "O", "O", "O", "O", "O", "O", "O", "O", "O", "Ti", "Ti", "Ti", "Ti", "Sr", "Sr", "Sr", "Sr"], "cell": [[5.682, 0.0, 0.0], [0.0, 5.682, 0.0], [0.0, 0.0, 7.680928]], "positions": [[1.27845, 1.56255, -0.192026], [4.11945, 1.27845, 0.192026], [1.56255, 4.40355, -0.192026], [4.40355, 4.11945, 0.192026], [0.284096, 0.0, 1.920232], [2.556904, 2.841, 1.920232], [1.27845, 1.56255, 4.03249], [4.11945, 1.27845, 3.648438], [1.56255, 4.40355, 4.03249], [4.40355, 4.11945, 3.648438], [-0.284096, 0.0, 5.760696], [3.125096, 2.841, 5.760696], [0.0, 0.0, 0.0], [2.841, 2.841, 0.0], [0.0, 0.0, 3.840464], [2.841, 2.841, 3.840464], [2.841, 0.0, 1.920232], [0.0, 2.841, 1.920232], [2.841, 0.0, 5.760696], [0.0, 2.841, 5.760696]]}, "structure_after_relaxing_A": {"symbols": ["O", "O", "O", "O", "O", "O", "O", "O", "O", "O", "O", "O", "Ti", "Ti", "Ti", "Ti", "Sr", "Sr", "Sr", "Sr"], "cell": [[5.682, 0.0, 0.0], [0.0, 5.682, 0.0], [0.0, 0.0, 7.678274]], "positions": [[1.42036, 1.420638, 7.576751], [4.26136, 1.420362, 0.101523], [1.42064, 4.261638, 7.576751], [4.26164, 4.261362, 0.101523], [0.151989, 2.8e-05, 1.919569], [2.689011, 2.841028, 1.919569], [1.42036, 1.420638, 3.94066], [4.26136, 1.420362, 3.737614], [1.42064, 4.261638, 3.94066], [4.26164, 4.261362, 3.737614], [5.530011, -2.8e-05, 5.758706], [2.992989, 2.840972, 5.758706], [0.0, 0.0, -0.0], [2.841, 2.841, -0.0], [0.0, 0.0, 3.839137], [2.841, 2.841, 3.839137], [2.835143, -4e-05, 1.919569], [0.005857, 2.84096, 1.919569], [2.846857, 4e-05, 5.758706], [-0.005857, 2.84104, 5.758706]]}}, {"material": "La₀.₅Bi₀.₅InO₃", "is_an_ordered_model_of_an_alloy": true, "strains_along_the_cell_vectors_in_the_plane_percent": [-2.29, -2.29], "principal_strains_in_the_plane_percent": [-2.29, -2.29], "strain_along_the_growth_percent": 2.95, "mean_bonds_A": {"In–O": 2.162}, "mean_B_O_B_angles_degrees": {"in the plane": 141.1, "across the plane": 144.1}, "electronic_permittivity_r2scan": 5.1, "share_of_exact_exchange": 0.196, "orbitals_of_the_edges_r2scan": {"valence": {"O 2s": 0.006, "O 2p": 0.82, "In 5p": 0.008, "In 4d": 0.005, "La 5d": 0.012, "Bi 6s": 0.139}, "conduction": {"O 2s": 0.109, "O 2p": 0.134, "In 5s": 0.103, "In 5p": 0.073, "La 5d": 0.127, "La 4f": 0.006, "Bi 6s": 0.005, "Bi 6p": 0.439}}, "gap_eV": {"r²SCAN": 3.64, "HSE06": 4.337, "dielectric-dependent hybrid": 4.647, "that hybrid with spin–orbit coupling": 4.018}, "structure_before_relaxing_A": {"symbols": ["O", "O", "O", "O", "O", "O", "O", "O", "O", "O", "O", "O", "In", "In", "In", "In", "La", "Bi", "La", "Bi"], "cell": [[5.682, 0.0, 0.0], [0.0, 5.682, 0.0], [0.0, 0.0, 8.338966]], "positions": [[1.27845, 1.56255, -0.208465], [4.11945, 1.27845, 0.208465], [1.56255, 4.40355, -0.208465], [4.40355, 4.11945, 0.208465], [0.284112, 0.0, 2.084741], [2.556888, 2.841, 2.084741], [1.27845, 1.56255, 4.377948], [4.11945, 1.27845, 3.961018], [1.56255, 4.40355, 4.377948], [4.40355, 4.11945, 3.961018], [-0.284112, 0.0, 6.254224], [3.125112, 2.841, 6.254224], [0.0, 0.0, 0.0], [2.841, 2.841, 0.0], [0.0, 0.0, 4.169483], [2.841, 2.841, 4.169483], [2.841, 0.0, 2.084741], [0.0, 2.841, 2.084741], [2.841, 0.0, 6.254224], [0.0, 2.841, 6.254224]]}, "structure_after_relaxing_A": {"symbols": ["O", "O", "O", "O", "O", "O", "O", "O", "O", "O", "O", "O", "In", "In", "In", "In", "La", "Bi", "La", "Bi"], "cell": [[5.682, 0.0, 0.0], [0.0, 5.682, 0.0], [0.0, 0.0, 8.466569]], "positions": [[1.087432, 1.745898, 7.877184], [3.87981, 1.066552, 0.418519], [1.80219, 4.615448, 8.04805], [4.594568, 3.936102, 0.589385], [0.591794, 0.218419, 2.116642], [2.127704, 3.036425, 2.116642], [1.087432, 1.745898, 4.822669], [3.87981, 1.066552, 3.814765], [1.80219, 4.615448, 4.651803], [4.594568, 3.936102, 3.6439], [5.090206, -0.218419, 6.349927], [3.554296, 2.645575, 6.349927], [-0.0, 0.0, -0.0], [2.841, 2.841, -0.0], [-0.0, 0.0, 4.233284], [2.841, 2.841, 4.233284], [2.898316, -0.24689, 2.116642], [-0.078193, 2.629841, 2.116642], [2.783684, 0.24689, 6.349927], [0.078193, 3.052159, 6.349927]]}}], "superlattice": {"thicknesses_A": {"La₀.₅Bi₀.₅InO₃": 23.3, "SrTiO₃": 25.0}, "atoms_held": [1, 3, 6, 8, 11, 14, 17, 20, 23, 26, 29, 31, 34, 36, 39, 42, 45, 48, 51, 53, 56, 59, 63, 66, 70, 73, 76, 79, 82, 85, 89, 92, 95, 98, 102, 105, 108, 111, 115, 118], "structure_before_relaxing_A": {"symbols": ["O", "O", "O", "O", "O", "O", "O", "O", "O", "O", "O", "O", "O", "O", "O", "O", "O", "O", "O", "O", "O", "O", "O", "O", "O", "O", "O", "O", "O", "O", "O", "O", "O", "In", "In", "In", "In", "In", "In", "In", "In", "In", "In", "In", "La", "La", "La", "Bi", "Bi", "Bi", "La", "La", "Bi", "Bi", "Bi", "O", "O", "O", "O", "O", "O", "O", "O", "O", "O", "O", "O", "O", "O", "O", "O", "O", "O", "O", "O", "O", "O", "O", "O", "O", "O", "O", "O", "O", "O", "O", "O", "O", "O", "O", "O", "O", "O", "O", "Ti", "Ti", "Ti", "Ti", "Ti", "Ti", "Ti", "Ti", "Ti", "Ti", "Ti", "Ti", "Ti", "Sr", "Sr", "Sr", "Sr", "Sr", "Sr", "Sr", "Sr", "Sr", "Sr", "Sr", "Sr", "Sr"], "cell": [[5.682, 0.0, 0.0], [0.0, 5.682, 0.0], [0.0, 0.0, 48.237455]], "positions": [[1.087432, 1.745898, 47.64807], [1.087432, 1.745898, 7.877184], [1.087432, 1.745898, 16.343753], [3.87981, 1.066552, 8.885088], [3.87981, 1.066552, 17.351657], [1.80219, 4.615448, 47.818936], [1.80219, 4.615448, 8.04805], [1.80219, 4.615448, 16.514619], [4.594568, 3.936102, 9.055954], [4.594568, 3.936102, 17.522523], [0.591794, 0.218419, 2.116642], [0.591794, 0.218419, 10.583211], [0.591794, 0.218419, 19.04978], [2.127704, 3.036425, 2.116642], [2.127704, 3.036425, 10.583211], [2.127704, 3.036425, 19.04978], [1.087432, 1.745898, 4.822669], [1.087432, 1.745898, 13.289238], [1.087432, 1.745898, 21.755807], [3.87981, 1.066552, 3.814765], [3.87981, 1.066552, 12.281334], [3.87981, 1.066552, 20.747903], [1.80219, 4.615448, 4.651803], [1.80219, 4.615448, 13.118372], [1.80219, 4.615448, 21.584941], [4.594568, 3.936102, 3.6439], [4.594568, 3.936102, 12.110469], [4.594568, 3.936102, 20.577038], [5.090206, 5.463581, 6.349927], [5.090206, 5.463581, 14.816496], [3.554296, 2.645575, 6.349927], [3.554296, 2.645575, 14.816496], [3.554296, 2.645575, 23.283065], [0.0, 0.0, 0.0], [0.0, 0.0, 8.466569], [0.0, 0.0, 16.933138], [2.841, 2.841, 8.466569], [2.841, 2.841, 16.933138], [0.0, 0.0, 4.233284], [0.0, 0.0, 12.699853], [0.0, 0.0, 21.166422], [2.841, 2.841, 4.233284], [2.841, 2.841, 12.699853], [2.841, 2.841, 21.166422], [2.898316, 5.43511, 2.116642], [2.898316, 5.43511, 10.583211], [2.898316, 5.43511, 19.04978], [5.603807, 2.629841, 2.116642], [5.603807, 2.629841, 10.583211], [5.603807, 2.629841, 19.04978], [2.783684, 0.24689, 6.349927], [2.783684, 0.24689, 14.816496], [0.078193, 3.052159, 6.349927], [0.078193, 3.052159, 14.816496], [0.078193, 3.052159, 23.283065], [1.42036, 1.420638, 25.10111], [1.42036, 1.420638, 32.779384], [1.42036, 1.420638, 40.457658], [4.26136, 1.420362, 25.304156], [4.26136, 1.420362, 32.98243], [4.26136, 1.420362, 40.660704], [4.26136, 1.420362, 0.101523], [1.42064, 4.261638, 25.10111], [1.42064, 4.261638, 32.779384], [1.42064, 4.261638, 40.457658], [4.26164, 4.261362, 25.304156], [4.26164, 4.261362, 32.98243], [4.26164, 4.261362, 40.660704], [4.26164, 4.261362, 0.101523], [0.151989, 2.8e-05, 27.122202], [0.151989, 2.8e-05, 34.800476], [0.151989, 2.8e-05, 42.47875], [2.689011, 2.841028, 27.122202], [2.689011, 2.841028, 34.800476], [2.689011, 2.841028, 42.47875], [1.42036, 1.420638, 29.143293], [1.42036, 1.420638, 36.821567], [1.42036, 1.420638, 44.499841], [4.26136, 1.420362, 28.940247], [4.26136, 1.420362, 36.618521], [4.26136, 1.420362, 44.296795], [1.42064, 4.261638, 29.143293], [1.42064, 4.261638, 36.821567], [1.42064, 4.261638, 44.499841], [4.26164, 4.261362, 28.940247], [4.26164, 4.261362, 36.618521], [4.26164, 4.261362, 44.296795], [5.530011, 5.681972, 23.283065], [5.530011, 5.681972, 30.961339], [5.530011, 5.681972, 38.639613], [5.530011, 5.681972, 46.317887], [2.992989, 2.840972, 30.961339], [2.992989, 2.840972, 38.639613], [2.992989, 2.840972, 46.317887], [0.0, 0.0, 25.202633], [0.0, 0.0, 32.880907], [0.0, 0.0, 40.559181], [2.841, 2.841, 25.202633], [2.841, 2.841, 32.880907], [2.841, 2.841, 40.559181], [2.841, 2.841, -0.0], [0.0, 0.0, 29.04177], [0.0, 0.0, 36.720044], [0.0, 0.0, 44.398318], [2.841, 2.841, 29.04177], [2.841, 2.841, 36.720044], [2.841, 2.841, 44.398318], [2.835143, 5.68196, 27.122202], [2.835143, 5.68196, 34.800476], [2.835143, 5.68196, 42.47875], [0.005857, 2.84096, 27.122202], [0.005857, 2.84096, 34.800476], [0.005857, 2.84096, 42.47875], [2.846857, 4e-05, 23.283065], [2.846857, 4e-05, 30.961339], [2.846857, 4e-05, 38.639613], [2.846857, 4e-05, 46.317887], [5.676143, 2.84104, 30.961339], [5.676143, 2.84104, 38.639613], [5.676143, 2.84104, 46.317887]]}, "structure_after_relaxing_A": {"symbols": ["O", "O", "O", "O", "O", "O", "O", "O", "O", "O", "O", "O", "O", "O", "O", "O", "O", "O", "O", "O", "O", "O", "O", "O", "O", "O", "O", "O", "O", "O", "O", "O", "O", "In", "In", "In", "In", "In", "In", "In", "In", "In", "In", "In", "La", "La", "La", "Bi", "Bi", "Bi", "La", "La", "Bi", "Bi", "Bi", "O", "O", "O", "O", "O", "O", "O", "O", "O", "O", "O", "O", "O", "O", "O", "O", "O", "O", "O", "O", "O", "O", "O", "O", "O", "O", "O", "O", "O", "O", "O", "O", "O", "O", "O", "O", "O", "O", "O", "Ti", "Ti", "Ti", "Ti", "Ti", "Ti", "Ti", "Ti", "Ti", "Ti", "Ti", "Ti", "Ti", "Sr", "Sr", "Sr", "Sr", "Sr", "Sr", "Sr", "Sr", "Sr", "Sr", "Sr", "Sr", "Sr"], "cell": [[5.682, 0.0, 0.0], [0.0, 5.682, 0.0], [0.0, 0.0, 48.237455]], "positions": [[1.27846, 1.709166, 48.050802], [1.087432, 1.745898, 7.877184], [1.091699, 1.752047, 16.347826], [3.87981, 1.066552, 8.885088], [3.860189, 1.055346, 17.320398], [1.805999, 4.459975, 48.109007], [1.80219, 4.615448, 8.04805], [1.798099, 4.616177, 16.504005], [4.594568, 3.936102, 9.055954], [4.577221, 3.965879, 17.543595], [0.563545, 0.214534, 2.177781], [0.591794, 0.218419, 10.583211], [0.582771, 0.221136, 19.038684], [2.24199, 2.980867, 2.070858], [2.127704, 3.036425, 10.583211], [2.156563, 3.070507, 19.028124], [1.115159, 1.732055, 4.840592], [1.087432, 1.745898, 13.289238], [0.921548, 1.89448, 21.325595], [3.933389, 1.096229, 3.764156], [3.87981, 1.066552, 12.281334], [3.767037, 0.958807, 20.889903], [1.839336, 4.630931, 4.605063], [1.80219, 4.615448, 13.118372], [1.610141, 4.48221, 21.738597], [4.589716, 3.938498, 3.610419], [4.594568, 3.936102, 12.110469], [4.529911, 3.96971, 20.608858], [5.090477, 5.467004, 6.351256], [5.090206, 5.463581, 14.816496], [3.56396, 2.633413, 6.34572], [3.554296, 2.645575, 14.816496], [2.760334, 2.711656, 23.33355], [0.034456, -0.04191, 0.121447], [0.0, 0.0, 8.466569], [-0.003173, -0.00173, 16.921835], [2.841, 2.841, 8.466569], [2.867577, 2.854258, 16.914617], [-0.001176, -0.017049, 4.255435], [0.0, 0.0, 12.699853], [-0.022759, 0.033325, 21.148314], [2.851356, 2.83425, 4.20846], [2.841, 2.841, 12.699853], [2.862092, 2.802706, 21.122785], [2.895586, 5.433756, 2.105628], [2.898316, 5.43511, 10.583211], [2.934808, 5.438749, 18.996727], [5.578318, 2.610834, 2.050577], [5.603807, 2.629841, 10.583211], [5.696661, 2.612199, 19.134413], [2.780804, 0.241888, 6.34712], [2.783684, 0.24689, 14.816496], [0.08071, 3.029477, 6.347038], [0.078193, 3.052159, 14.816496], [0.510919, 3.204528, 23.178826], [1.329026, 1.38059, 25.143485], [1.42036, 1.420638, 32.779384], [1.400082, 1.503395, 40.440555], [4.201971, 1.406553, 25.389428], [4.26136, 1.420362, 32.98243], [4.190043, 1.419861, 40.681658], [3.978217, 1.274495, 0.45748], [1.385517, 4.255903, 25.056788], [1.42064, 4.261638, 32.779384], [1.440713, 4.342912, 40.446504], [4.161846, 4.250763, 25.408035], [4.26164, 4.261362, 32.98243], [4.328724, 4.260048, 40.685318], [4.463262, 3.94516, 0.511197], [0.152246, -0.088533, 27.138811], [0.151989, 2.8e-05, 34.800476], [0.198221, 0.083058, 42.479524], [2.598324, 2.790629, 27.138293], [2.689011, 2.841028, 34.800476], [2.637176, 2.908595, 42.487656], [1.397489, 1.362506, 29.169119], [1.42036, 1.420638, 36.821567], [1.433502, 1.499905, 44.560731], [4.286839, 1.401418, 28.923326], [4.26136, 1.420362, 36.618521], [4.21317, 1.452266, 44.242305], [1.41783, 4.206346, 29.179221], [1.42064, 4.261638, 36.821567], [1.417255, 4.327646, 44.551697], [4.199168, 4.236356, 28.939702], [4.26164, 4.261362, 36.618521], [4.29891, 4.273992, 44.230758], [5.366867, 5.528966, 23.337517], [5.504636, 5.643441, 30.966005], [5.530011, 5.681972, 38.639613], [5.386681, 5.696552, 46.275445], [2.999943, 2.793545, 30.966868], [2.992989, 2.840972, 38.639613], [3.132552, 2.845343, 46.37018], [0.012625, 0.136867, 25.198915], [0.0, 0.0, 32.880907], [0.009067, -0.141553, 40.572837], [2.970482, 2.912907, 25.26712], [2.841, 2.841, 32.880907], [2.828856, 2.699885, 40.568972], [2.737201, 2.805322, 0.053651], [-0.01051, 0.149666, 29.040939], [0.0, 0.0, 36.720044], [-0.013954, -0.14011, 44.413564], [2.828004, 2.988719, 29.058765], [2.841, 2.841, 36.720044], [2.849446, 2.716609, 44.407052], [2.809129, 5.776017, 27.173103], [2.835143, 5.68196, 34.800476], [2.829428, 5.561085, 42.470626], [0.040542, 2.960651, 27.127252], [0.005857, 2.84096, 34.800476], [0.007416, 2.715124, 42.471723], [2.908748, 0.153387, 23.362344], [2.845837, 0.060189, 30.990282], [2.846857, 4e-05, 38.639613], [2.846684, 0.01853, 46.266726], [5.664638, 2.900467, 30.986207], [5.676143, 2.84104, 38.639613], [5.651115, 2.832026, 46.270731]]}}, "run_times": ["r²SCAN relaxation of a strained layer in the DFT code, 4 runs (20 atoms): 46 to 159 s each on 16 vCPUs (AMD EPYC, Intel Xeon).", "r²SCAN bands and permittivity of a strained layer in the DFT code, 2 runs (20 atoms): 116 to 154 s each on 16 vCPUs (AMD EPYC, Intel Xeon).", "r²SCAN, HSE06, dielectric-dependent hybrid and spin–orbit levels of a strained layer in the DFT code, 2 runs (20 atoms): 101 to 223 s each on 16 vCPUs (AMD EPYC).", "r²SCAN relaxation of the superlattice (120 atoms): 510 s on 16 vCPUs (AMD EPYC)."]}